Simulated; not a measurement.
{"formula": "RhGeSe", "space_group": "P2_1", "property": "band gap", "method": {"name": "HSE06, without phonons or spin–orbit coupling, but for the values that name the coupling", "program": "dft"}, "notes": ["HSE06's band edges were sought on its k-mesh, at points where the ground state's bands lie at or near their edges, and where its own levels pointed to a narrower gap. So a place that symmetry doesn't fix is usually taken from those bands, and is only rough.", "Coordinates of k are in the reciprocal axes of the conventional cell."], "caution": "The crystal's structure or ground state is in some doubt; see the notes after the results.", "values": {"band_gap_eV": 0.68, "gap_type": "indirect", "valence_top_at": "near k = (0.49, 0.35, 0.01)", "conduction_bottom_at": "zone-boundary point k = (0, 0, 0.5)", "least_direct_gap_eV": 0.97, "least_direct_gap_at": "near k = (0.49, 0.35, 0.01)", "band_gap_with_spin_orbit_eV": 0.67}, "structure": {"cell": {"a": 6.163, "b": 6.131, "c": 6.252, "beta": 114.68}, "sites": [["Ge", "2a", 0.15, 0, 0.1243], ["Ge", "2a", 0.345, 0.4949, 0.4286], ["Rh", "2a", 0.2694, 0.1385, 0.5417], ["Rh", "2a", 0.2787, 0.6394, 0.0426], ["Se", "2a", 0.155, 0.7544, 0.6221], ["Se", "2a", 0.3355, 0.2583, 0.936]], "relaxed_in": "r²SCAN", "starting_structure": "a guess, made by putting other elements into a known structure and scaling its cell"}, "ground_state": {"method": "r²SCAN", "program": "dft", "energy_above_hull_meV_per_atom": 60, "band_gap_eV": 0.39, "magnetic_order": "none"}, "notes_on_the_results": {"notes": ["The gap with spin–orbit coupling is HSE06's, less the 0.01 eV that the coupling takes from the gap in r²SCAN on this structure.", "The remaining notes are on the crystal's structure and ground state.", "The crystal lies 60 meV per atom above another structure of this formula, one built by analogy in space group Pbca."], "on_the_method": {"known_error": "In our tests on 13 compounds of Ru, Rh or Os without moments, to which it gave under 2.3 eV, HSE06's gap was always wider than the measured one, by 0.35 eV on average."}}, "run_times": {"this_property": ["HSE06 single point with band energies (12 atoms, 72 k-points, bands at 9 k-points): 74 s on 16 vCPUs (AMD EPYC).", "HSE06 single point (12 atoms, 72 k-points): 2.5 min on 16 vCPUs (AMD EPYC).", "r²SCAN+SOC single point with band energies (12 atoms, 72 k-points, with a search for the band edges over many further k-points): 86 s on 16 vCPUs (AMD EPYC).", "Together these used 83 vCPU-minutes.", "Of these, the runs added for a study of the band edges with spin–orbit coupling (methods run: r²SCAN+SOC) used 23 vCPU-minutes.", "A calculation may also rest on runs that weren't added for it."]}}